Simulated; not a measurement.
{"formula": "PuNbO6", "space_group": "R-3", "property": "relaxed structure and formation energy", "method": {"name": "r²SCAN+U (U = 1 eV on Pu)", "program": "dft", "known_error": "On 18 oxides and halides of Np and Pu in our tests, each left out of the fit of its elements' energies, it missed measured formation enthalpies by 0.04 eV per atom on average, but, partly against estimated enthalpies, it put some halides 0.05 to 0.27 too low."}, "notes": ["A learned potential took the relaxation's first steps, and DFT finished it. No distortion of lower symmetry was looked for, except any that an order of spins or orbitals brings, so the crystal may be unstable against one.", "The values with spin–orbit coupling rest on a further run, with no atom moved and the spins started along c. All the others leave it out.", "The hull is built from a list of measured and predicted phases of these elements, in the same method. Most of those were relaxed by a learned potential and then loosely by DFT, which in a few left the potential's cell as it was.", "The energies of the metals with a U, and of O₂, F₂ and Cl₂, each have a shift that is fitted to measured formation enthalpies.", "The density takes Pu's mass number as 244.", "The formation energy is relative to Pu's fitted energy, bcc Nb and O₂'s fitted energy.", "Our list of phases has no other structure of this formula, so none was compared.", "The moments on plutonium are the spins alone, without the orbital moment, which opposes the spin and is usually as large or larger. The real moments on plutonium, and their order, may be quite different, or they may vanish.", "Plutonium has no stable isotope, so this crystal is radioactive.", "Its gap is called direct or indirect in the zone of the magnetic cell, which is twice as large as the crystal's primitive cell and folds its bands.", "The formation energy isn't corrected for spin–orbit coupling.", "In our tests on NpO₂ and PuO₂, the gap in r²SCAN+U was 0.9 to 1.4 eV too narrow (against the measured gaps in McCleskey et al., J. Appl. Phys. 113, 013515, 2013).", "With spin–orbit coupling a gap in r²SCAN+U is usually too narrow, so it needn't be nearer the real one than the gap without.", "r²SCAN+U can choose the wrong magnetic order, or give one to a crystal that really has none."], "caution": "Some of these results are doubtful; see the notes after them.", "structure": {"cell": {"a": 5.372, "c": 13.718}, "sites": [["Pu", "3a", 0, 0, 0], ["Nb", "3b", 0, 0, 0.5], ["O", "18f", 0.0015, 0.4144, 0.2496]], "relaxed_in": "r²SCAN+U (U = 1 eV on Pu)", "before_relaxation": {"source": "a calculated one from the Alexandria database", "space_group": "R-3", "cell": {"a": 5.605, "c": 13.891}, "sites": [["Pu", "3a", 0, 0, 0], ["Nb", "3b", 0, 0, 0.5], ["O", "18f", 0.0008, 0.4562, 0.2498]]}}, "values": {"formation_energy_eV_per_atom": -2.425, "energy_above_hull_meV_per_atom": 240, "band_gap_eV": 1.44, "gap_is_direct": false, "least_direct_gap_eV": 1.61, "density_g_per_cm3": 6.29, "volume_Å3_per_atom": 14.29, "magnetic_order": "antiferromagnetic", "kind_of_order_is_decided_in_this_method": true, "net_moment_μB_per_formula_unit": 0.0, "band_gap_with_spin_orbit_eV": 1.27, "dimensions_of_bonding": 3, "is_polar": false, "nearest_neighbours_Å": {"Nb–O": 1.97, "Pu–O": 1.99}, "neighbours": {"Pu": "6 O at 1.99 Å [PuO₆ octahedron]", "Nb": "6 O at 1.97 Å [NbO₆ octahedron]", "O": "1 Nb at 1.97 Å and 1 Pu at 1.99 Å"}, "shortest_distances_of_other_pairs_Å": {"Pu–Nb": 3.85}, "lowest_mixture_of_other_formulas": [{"formula": "Nb2O5", "space_group": "C2/c", "share_of_atoms": 0.438, "formation_energy_eV_per_atom": -2.995, "structure_is_from": "the Materials Project"}, {"formula": "PuO2", "space_group": "Fm-3m", "share_of_atoms": 0.375, "formation_energy_eV_per_atom": -3.613, "structure_is_from": "the Materials Project"}, {"formula": "O2", "share_of_atoms": 0.188}], "energy_above_that_mixture_meV_per_atom": 240}, "notes_on_the_results": {"notes": ["Through its 6 O, Pu shares corners with 6 Nb. Through its 6 O, Nb shares corners with 6 Pu.", "Occupations of the f shells' natural orbitals, out of 1 for each spin, with U = 1 eV on Pu: Pu, majority 0.98, 0.48 × 3, 0.25, 0.24 × 2 and minority 0.34 × 2, 0.33, 0.21 × 3, 0.00. These 5f orbitals are found without spin–orbit coupling, which would mix them, so the real states are combinations of them.", "The electrons with a U may settle in several states, and this is the lowest that a search found in this cell."]}, "run_times": {"relaxation_and_ground_state": ["The learned potential PET-OMat, first guess at the structure, which DFT may not use (8 atoms): 11 s on 4 vCPUs (AMD EPYC).", "r²SCAN+U single point, 11 runs: from 7 s (8 atoms, 98 k-points, light settings) to 31 s (8 atoms, 400 k-points, spin-polarised) on 4 vCPUs (Intel Xeon), summing to 2.9 min.", "r²SCAN+U single point, 4 runs (spin-polarised): from 11 s (8 atoms, 4×4×4 k-mesh) to 54 s (16 atoms, 200 k-points) on 16 vCPUs (Intel Xeon), summing to 98 s.", "r²SCAN+U search for the lowest filling of the orbitals, 2 runs (spin-polarised, light settings): 16 s (16 atoms, 12 k-points) and 48 s (8 atoms, 3×3×3 k-mesh) on 4 vCPUs (Intel Xeon).", "r²SCAN+U relaxation (8 atoms, 4×4×4 k-mesh, spin-polarised, 8 steps): 61 s on 4 vCPUs (Intel Xeon).", "r²SCAN+U single point with band energies, 4 runs (16 atoms, spin-polarised): from 15 s (32 k-points, bands at 14 k-points) to 50 s (200 k-points, bands at 68 k-points) on 16 vCPUs (Intel Xeon), summing to 2.5 min.", "r²SCAN+U+SOC single point with band energies, 2 runs (16 atoms, 32 k-points): 1.9 min (bands at 14 k-points) and 10 min (with a search for the band edges over many further k-points) on 16 vCPUs (Intel Xeon).", "Together these used 4.7 vCPU-hours."]}}